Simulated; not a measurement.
{"subject": "Diffusion of one O adatom on Hf(0001)", "series": ["Adatoms on Hf(0001), in which the adatom changes", "O adatoms on metals' close-packed faces, in which the substrate's metal changes"], "substrate": "The cell has Hf₆₄ and one adatom, in 12.64 × 12.64 Å at 60°, and is 22.8 Å high. It was cut from the hcp crystal (a = 3.160 Å in PBEsol, and r²SCAN+rVV10's c/a of 1.577), with close-packed rows along x, and its lowest 32 atoms are held. The clean slab was relaxed in each semilocal method, also from one random shake, which found nothing lower by over 0.02 eV. No other reconstruction was tried, whatever the real face does.", "method": {"PBEsol": "Plane-wave PAW in the DFT code, with a cutoff of 510 eV (the middle of a smooth one), 3 × 3 k-points centred on Γ, Gaussian smearing of 0.15 eV extrapolated to zero, and a dipole correction. Sites and saddles were run without spin, unless a test of each found a lower magnetic state. Each site and saddle is converged to 0.03 eV/Å on DFT's own forces, and each saddle's DFT curvature along its path is negative or nearly zero, unless a doubt says otherwise. Forces had an SCF tolerance of 1e-6 eV an atom, which is looser than the default. Each energy had the default, and the program's search for lower electronic states. In a magnetic slab that search keeps the order of the slab's moments.", "r²SCAN+rVV10": "Converged in the same way at its own lattice constant (+0.8%), with a cutoff of 570 eV. Its points began at PBEsol's, and it had no search of its own for other sites or paths.", "RPBE": "Converged in the same way at its own lattice constant (+2.3%), with a cutoff of 510 eV. Its points began at PBEsol's, and it had no search of its own for other sites or paths.", "search": "The learned potential PET-MAD-S v1.6.0 and then PET-OMAD-S v1.0.0, corrected to this case's 15 PBEsol points, proposed the structures. From 6 unlike places it found 2 sites and traced 2 paths between sites. Exchange with the surface's atoms isn't covered. Every energy here is DFT's, but which sites a saddle joins, and the stability of each point in other directions, rest on that corrected potential.", "left_out": "The energies have no zero-point or thermal part, and no spin–orbit coupling. The cell is neutral, and the surface has no defects but those named."}, "known_errors": ["Against 87 measured barriers on flat faces, mostly of metals, r²SCAN+rVV10's median error is 26% (0.08 eV), more often too high than too low, which misses our mark of 20%. Between cases that share an adatom or a substrate and differ by over 0.1 eV, it has the right order in 169 of 186 pairs, with a mean error of 47% of the mean difference. The measurements have errors too, and those of different laboratories sometimes differ severalfold. On the 67 that all three have, the median errors are 25% in r²SCAN+rVV10, 26% in PBEsol and 19% in RPBE.", "Against 26 measured adsorption energies of metal atoms, nearly all on metals, r²SCAN+rVV10's median error is 26% (0.53 eV; always guessing the measured median gives 15%), and it binds too strongly in 21. That misses our mark of 10%.", "A harder search from other starts, begun on another potential, was made for 24 random cases of this sort. It changed none of 31 barriers by over 0.03 eV, and 2 more had a value in only one of the searches. Rearranged structures are only met by chance, and it met one over 0.1 eV below the usual search's lowest in 1 of those cases. In one its lowest site was 1.6 eV (20%) higher.", "In 15 random cases on flat metals, two more layers with a finer k-mesh and more vacuum changed barriers by a mean of 0.01 eV (2% of their mean size) and at most 0.03 eV, and adsorption energies by a mean of 0.04 eV (1% or less of their mean size) and at most 0.14 eV. In 1 case the larger cell gave no barrier. In one more the two cells' lowest sites were unlike structures, 2.8 eV apart.", "In 11 random cases on flat metals, a wider cell changed barriers by a mean of 0.01 eV (3% of their mean size) and at most 0.07 eV, and adsorption energies by a mean of 0.04 eV (1% of their mean size) and at most 0.11 eV. In one more the two cells' lowest sites were unlike structures, 1.1 eV apart."], "meanings": "An adsorption energy is from the clean slab and the free atom, and is negative where the atom binds. A barrier for hopping is the highest saddle on the lowest route that was found from the adatom's lowest site to a copy of it, less that site's energy. A structure counts as rearranged, and not as a site, if an atom of the slab has left its place, or if the adatom lies over 2 Å below where it would touch the slab from above (by covalent radii).", "doubts": ["Some of these results are doubtful; see the notes after them."], "energies_eV": {"barrier for hopping, in the easiest direction": {"PBEsol": 0.846, "r²SCAN+rVV10": 0.923, "RPBE": 0.779}, "adsorption energy": {"PBEsol": -9.452, "r²SCAN+rVV10": -9.211, "RPBE": -8.548}}, "agreement_between_methods": ["The barrier for hopping spans 0.144 eV among these 3 methods, or 17% of their mean size.", "The adsorption energy spans 0.904 eV among these 3 methods, or 10% of their mean size.", "They agree on the sign of each energy that more than one of them gives."], "rates_per_second": {"about": "At 25, 100, 250 and 400 °C, for crossing one copy of that saddle from the site that its barrier counts from, by transition-state theory with no tunnelling or recrossing. Every method takes PBEsol's prefactors, which treat the adatom alone, on a held slab, as a quantum harmonic oscillator. The prefactors haven't been checked against measurements, and an error of 0.1 eV in a barrier changes a rate 49-fold at 25 °C and 5.6-fold at 400 °C.", "hopping, in the easiest direction": {"prefactor": "8.7e12, 8.6e12, 8.6e12, 8.6e12 (from vibrations of 12.3, 12.3 and 13.2 THz at the site, and 14.8 and 15.8 THz across the saddle)", "PBEsol": "4.4e-2, 3.2e1, 6.1e4, 4.0e6", "r²SCAN+rVV10": "2.2e-3, 2.9e0, 1.1e4, 1.1e6", "RPBE": "5.9e-1, 2.6e2, 2.7e5, 1.3e7", "fastest_over_slowest": "2.7e2, 88, 24, 12"}}, "routes_in_PBEsol": {"barrier for hopping, in the easiest direction": "Routes of this height span the whole plane. On the corrected potential one of them has 2 moves, of 1.8 and 1.8 Å, and advances by (-1.6, 2.7) Å."}, "sites_and_saddles_in_PBEsol": {"lowest site": {"place": "an fcc hollow (above no atom of the second layer)", "nearest_neighbours_A": "3 Hf at 2.05", "height_over_the_clean_slab's_outermost_atom_A": 1.07, "most_displaced_atom_of_the_slab": "Hf, by 0.12 Å", "adatom's_Hirshfeld_moment_muB": 0.0, "change_in_the_work_function_eV": -0.09, "atoms_around_the_adatom_A": "O 0.00 0.00 0.00; Hf 0.00 -1.82 -0.95; Hf -1.57 0.91 -0.95; Hf 1.57 0.91 -0.95; Hf -1.57 -0.90 -3.39; Hf 1.57 -0.91 -3.39; Hf 0.00 1.81 -3.39; Hf 3.19 -1.84 -1.09; Hf -3.19 -1.84 -1.10; Hf 0.00 3.69 -1.09"}, "saddle of the hop": {"energy_over_the_lowest_site_eV": 0.846, "place": "a bridge", "nearest_neighbours_A": "2 Hf at 1.98", "height_over_the_clean_slab's_outermost_atom_A": 1.25, "most_displaced_atom_of_the_slab": "Hf, by 0.12 Å", "adatom's_Hirshfeld_moment_muB": 0.0, "change_in_the_work_function_eV": -0.03, "adatom's_rough_share_of_the_motion_along_the_path": 0.92, "atoms_around_the_adatom_A": "O 0.00 0.00 0.00; Hf -1.61 -0.10 -1.14; Hf 1.61 -0.11 -1.14; Hf 0.00 2.60 -1.22; Hf 0.00 -2.95 -1.22; Hf 0.00 0.78 -3.59"}, "other site 1": {"energy_over_the_lowest_site_eV": 0.481, "place": "an hcp hollow (above an atom of the second layer)", "nearest_neighbours_A": "3 Hf at 2.06", "height_over_the_clean_slab's_outermost_atom_A": 1.03, "most_displaced_atom_of_the_slab": "Hf, by 0.14 Å", "adatom's_Hirshfeld_moment_muB": 0.0, "change_in_the_work_function_eV": -0.09, "atoms_around_the_adatom_A": "O 0.00 0.00 0.00; Hf 0.00 1.85 -0.91; Hf -1.60 -0.94 -0.89; Hf 1.61 -0.94 -0.89; Hf 0.00 -0.01 -3.43; Hf -3.20 1.84 -1.06; Hf 3.20 1.84 -1.06; Hf 0.00 -3.69 -1.06"}}, "clean_surface": {"work_function_eV": {"PBEsol": 4.44, "r²SCAN+rVV10": 4.34, "RPBE": 4.19}, "top_layer's_d_band_centre_from_the_Fermi_level_eV": {"PBEsol": {"Hf": 1.63}}, "largest_Hirshfeld_moment_of_an_atom_muB": {"PBEsol": 0.0, "r²SCAN+rVV10": 0.88, "RPBE": 0.59}}, "free_atom": {"moment_muB": {"PBEsol": 2.0, "r²SCAN+rVV10": 2.0, "RPBE": 2.0}}, "notes_on_the_results": {"doubts": ["For the saddle of the hop, the program warned in RPBE that it couldn't confirm the electronic state as the lowest.", "The clean slab is magnetic in r²SCAN+rVV10 (up to 0.88 μB on an atom) and RPBE (up to 0.59 μB on an atom), but not in PBEsol. That magnetism may be an error of the functional, which its values then carry."]}, "run_times": ["r²SCAN+rVV10 relaxation of a bulk metal in the DFT code (2 atoms): 16 s on 8 vCPUs (AMD EPYC).", "r²SCAN+rVV10 relaxation of a clean slab (64 atoms): 4,021 s on 16 vCPUs (AMD EPYC).", "PBEsol relaxation of a bulk metal in the DFT code (2 atoms): 10 s on 8 vCPUs (AMD EPYC).", "PBEsol relaxation of a clean slab, 2 runs (64 atoms): 178 to 655 s each on 16 vCPUs (AMD EPYC).", "search for sites and paths on the learned potential PET-MAD-S v1.6.0 (65 atoms): 77 s on 8 vCPUs (Intel Xeon).", "PBEsol single points that steer the search in the DFT code, 2 runs (65 atoms): 284 to 428 s each on 16 vCPUs (Intel Xeon).", "search for sites and paths on the learned potential PET-OMAD-S v1.0.0, corrected to the DFT points so far, 3 runs (65 atoms): 74 to 125 s each on 8 vCPUs (AMD EPYC, Intel Xeon).", "PBEsol points that settle a minimum, and its search for lower states, in the DFT code, 2 runs (65 atoms): 2,137 to 2,955 s each on 16 vCPUs (Intel Xeon).", "PBEsol points that settle a saddle, and its search for lower states, in the DFT code (65 atoms): 1,714 s on 16 vCPUs (Intel Xeon).", "PBEsol single point of a clean slab, with the search for lower states, in the DFT code (64 atoms): 1,041 s on 16 vCPUs (AMD EPYC).", "PBEsol states of a free atom in the DFT code (1 atoms): 16 s on 8 vCPUs (AMD EPYC).", "PBEsol single points for the adatom's vibrations in the DFT code, 2 runs (65 atoms): 375 to 409 s each on 16 vCPUs (AMD EPYC).", "r²SCAN+rVV10 single point of a clean slab, with the search for lower states, in the DFT code (64 atoms): 6,740 s on 16 vCPUs (AMD EPYC 9755).", "r²SCAN+rVV10 states of a free atom in the DFT code (1 atoms): 51 s on 8 vCPUs (AMD EPYC).", "r²SCAN+rVV10 points that settle a minimum, and its search for lower states, in the DFT code (65 atoms): 6,863 s on 16 vCPUs (AMD EPYC).", "r²SCAN+rVV10 points that settle a saddle, and its search for lower states, in the DFT code (65 atoms): 3,679 s on 16 vCPUs (AMD EPYC).", "RPBE relaxation of a bulk metal in the DFT code (2 atoms): 22 s on 8 vCPUs (AMD EPYC).", "RPBE relaxation of a clean slab, 2 runs (64 atoms): 407 to 859 s each on 16 vCPUs (AMD EPYC).", "RPBE single point of a clean slab, with the search for lower states, in the DFT code (64 atoms): 3,040 s on 16 vCPUs (Intel Xeon).", "RPBE states of a free atom in the DFT code (1 atoms): 16 s on 8 vCPUs (AMD EPYC).", "RPBE points that settle a minimum, and its search for lower states, in the DFT code (65 atoms): 1,773 s on 16 vCPUs (Intel Xeon).", "RPBE points that settle a saddle, and its search for lower states, in the DFT code (65 atoms): 4,232 s on 16 vCPUs (Intel Xeon)."]}